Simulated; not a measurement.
{"formula": "FeNi6Al3", "space_group": "P2_1/m", "property": "plasma frequency and Fermi velocity", "method": {"name": "r²SCAN", "program": "The DFT code and BoltzTraP2 26.3.1", "known_error": "In our tests on 28 metals, its plasma frequencies missed the measured ones by 13% in the median and were mostly too high, most of all in the magnets Fe and FeSn, at 1.7 and 2.6 times the measured."}, "notes": ["BoltzTraP2 interpolated the bands from 5056 irreducible k-points. The sums over the Fermi surface are at 300 K, without spin–orbit coupling. The plasma frequency is Drude's, unscreened. All electrons are taken to have one mean free path λ, which isn't calculated. Correlations that make electrons heavier are left out.", "These are the figures of the magnetic order that is given, and can change much with that order.", "The remaining notes are on the crystal's structure and ground state.", "r²SCAN puts the magnetic metals Cr, Fe and Co too low in energy beside many of their compounds, so one that has been made can seem unstable, most of all where that element is among its competing phases.", "r²SCAN can give a metal moments that are too large, or that the real one lacks, and can choose the wrong order."], "caution": "The crystal's structure or ground state is in some doubt; see the notes after the results.", "structure": {"cell": {"a": 6.767, "b": 4.105, "c": 8.918, "beta": 112.7}, "sites": [["Fe", "2e", 0.1275, 0.25, 0.0825], ["Ni", "2e", 0.1171, 0.25, 0.5772], ["Ni", "2e", 0.3076, 0.25, 0.3709], ["Ni", "2e", 0.5188, 0.25, 0.6763], ["Ni", "2e", 0.5151, 0.25, 0.1799], ["Ni", "2e", 0.7268, 0.25, 0.9808], ["Ni", "2e", 0.9233, 0.25, 0.7845], ["Al", "2e", 0.335, 0.25, 0.8794], ["Al", "2e", 0.7058, 0.25, 0.4831], ["Al", "2e", 0.9224, 0.25, 0.2825]], "relaxed_in": "r²SCAN", "starting_structure": "a calculated one from the Alexandria database"}, "values": {"plasma_frequency_eV": 3.85, "rms_fermi_velocity_1e5_m_per_s": 3.31, "resistivity_times_mean_free_path_1e-16_ohm_m2": 13.1, "lowest_plasma_frequency_eV": 3.14, "highest_plasma_frequency_eV": 4.79, "resistivity_times_mean_free_path_along_best_axis_1e-16_ohm_m2": 8.52, "resistivity_times_mean_free_path_along_worst_axis_1e-16_ohm_m2": 18.9, "spin_polarisation_of_current_percent": 56}, "ground_state": {"method": "r²SCAN", "program": "dft", "energy_above_hull_meV_per_atom": 68, "magnetic_order": "ferromagnetic", "kind_of_order_is_decided_in_this_method": false}, "notes_on_the_results": {"notes": ["The plasma frequency is 4.79 eV along b, 3.42 at 19° from [101] and 3.14 at 2° from [10−1], with a root mean square of 3.85.", "The resistivity times λ is 8.52 × 10⁻¹⁶ Ω m² along b, 16.8 at 12° from the normal to the bc plane and 18.9 at 12° from c, with a harmonic mean of 13.1.", "The mean plasma frequency is 3.40 eV for the majority spin and 1.81 eV for the minority spin, which add in squares. In these sums the two spins have 0.22 and 0.38 states per eV and atom, with root-mean-square velocities of 4.84 and 1.95 × 10⁵ m/s. With one relaxation time, the current's spin polarisation is 56%, in favour of the majority spin.", "The remaining notes are on the crystal's structure and ground state.", "The magnetic order is undecided, since the lowest states are too close to rank with confidence."]}, "run_times": {"this_property": ["r²SCAN single point with band energies, 41 runs (20 atoms, 384 k-points, spin-polarised): from 75 s (bands at 98 k-points) to 7.8 min (bands at 160 k-points) on 16 vCPUs (Intel Xeon), summing to 80 min.", "BoltzTraP2, band interpolation and Boltzmann transport, 4 runs (20 atoms): from 11 s (25 bands, 98 irreducible k-points) to 21 s (28 bands, 1,881 irreducible k-points) on 4 vCPUs (AMD EPYC), summing to 60 s.", "BoltzTraP2, band interpolation and Boltzmann transport (20 atoms, 28 bands, 5,056 irreducible k-points): 91 s on 32 vCPUs (AMD EPYC).", "Together these used 22 vCPU-hours."]}}